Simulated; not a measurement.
{"formula": "Al8C3N4", "space_group": "R-3m", "property": "dilute substitutional solute", "of": {"solute": "Si"}, "method": {"name": "r²SCAN supercell, relaxed in a fixed cell and corrected for its strain", "program": "dft", "known_error": "In pure non-magnetic metals, plain r²SCAN missed 22 measured heats of solution by 0.13 eV on average and up to 0.5, 32 changes of volume by 0.6 Å³ and up to 3.8, with transition metals' the worst, and 18 bindings with a vacancy by 0.07 eV and up to 0.2, and all three heats at saturation were 0.3 to 0.7 eV too high; no compound was checked."}, "notes": ["One atom of Si took the place of one of Al or N or C in a supercell of 105 atoms that repeats every 8.5 Å, and the atoms were relaxed in the fixed cell. Each of eight unlike sites was calculated.", "An element's sites are numbered in the order in which the structure lists them."], "structure": {"cell": {"a": 3.213, "c": 55.348}, "sites": [["Al", "6c", 0, 0, 0.0627], ["Al", "6c", 0, 0, 0.1501], ["Al", "6c", 0, 0, 0.2252], ["Al", "6c", 0, 0, 0.3158], ["C", "3a", 0, 0, 0], ["C", "6c", 0, 0, 0.1901], ["N", "6c", 0, 0, 0.0958], ["N", "6c", 0, 0, 0.2826]], "relaxed_in": "r²SCAN", "starting_structure": "a measured one from the Crystallography Open Database"}, "values": {"replaces": "Al", "site": ["Al", "6c", 0, 0, 0.1501], "heat_of_solution_from_its_element_eV": -1.85, "chemical_potential_of_the_replaced_atom_for_that_heat_from_its_element_eV": -0.39, "heat_of_solution_at_saturation_eV": -1.38, "change_of_volume_Å3_per_solute_atom": -4.6}, "ground_state": {"method": "r²SCAN", "program": "dft", "energy_above_hull_meV_per_atom": 116, "magnetic_order": "none"}, "notes_on_the_results": {"notes": ["Its heat of solution on Al2 is −1.85 eV, counted from Si (space group Fd-3m), so dissolving it gives off heat. By these energies the host lies above a mixture of other phases, and so can't grow in equilibrium. The conditions that those would set stand in for its growth, and of them the one that favours the solute most is taken, with a chemical potential, counted from the element at 0 K, of −0.39 eV for Al, in equilibrium with elemental C and solid Al₄C₃ from the Materials Project. The heat would be 0.18 eV on Al3, 1.54 eV on Al1, 2.23 eV on Al4, 2.64 eV on N2, 2.96 eV on C1, 3.74 eV on N1 and 4.04 eV on C2, in the growth that favours each. So those differences needn't be site preferences. The Si prefers the site of Al2 to that of N2 by 4.87 eV where the host is grown poorest in Al, and the site of Al2 to that of N2 by 4.10 eV where it is poorest in N or C. At saturation the heat on Al2 is −1.38 eV, with chemical potentials, counted from the elements at 0 K, of −0.09 eV for Si and 0.00 eV for Al, in equilibrium with elemental Al, solid Al₄C₃ from the Materials Project and solid SiC from the Materials Project. With little or no cost even then, it may dissolve far beyond the dilute limit, or form a compound that isn't listed. The host lies 116 meV per atom above its competing phases of other formulas, and is taken as level with them for the chemical potentials, which is a convention: setting them by the host and some of those phases could move a heat by many times that much.", "With the Si on Al2, relaxing moves the nearest atoms: 4 C by 0.09 Å inwards on average. The Si ends 0.08 Å off the site, and as nearest neighbours has 4 C at 1.81 to 2.06 Å. By the cell's stress and the host's bulk modulus, each atom of Si would shrink the crystal by 4.6 Å³, or 42% of a mean atom's volume. This state has no moments, and no run started with one on the solute.", "On Al3 the Si would change the volume by −3.3 Å³, and has 1 C at 1.78 Å and 3 N at 1.86 Å. On Al1 it would change the volume by −2.4 Å³, and has 4 N at 1.72 to 1.84 Å. On Al4 it would change the volume by −1.8 Å³, and has 1 N at 1.75 Å and 3 C at 1.97 Å. On N2 it would change the volume by +18.8 Å³, and has 4 Al at 2.16 to 2.27 Å. On C1 it would change the volume by +16.6 Å³, and has 6 Al at 2.32 Å.", "With the Si on C2, a check fails. It seems to shift the Fermi level of so small a supercell, which can make its energy far too high. That bears only on a much dearer site's figure.", "No site between the atoms was calculated. Each cell was relaxed again after the Si had been pushed 0.3 Å off its place, so that no symmetry could hold it. That gained no more than 0.02 eV. A lower form may still have been missed. Zero-point motion and the entropy of vibrations are left out."]}, "run_times": {"this_property": ["Choice of a supercell: 1 s on 16 vCPUs (AMD EPYC).", "r²SCAN single point (15 atoms, 1,029 k-points): 22 s on 16 vCPUs (AMD EPYC).", "r²SCAN single point, 10 runs: from 18 s (15 atoms, 1,029 k-points) to 3.9 min (105 atoms, 147 k-points) on 16 vCPUs (AMD EPYC), summing to 29 min.", "r²SCAN relaxation in a fixed cell, 24 runs (105 atoms, 24 k-points): from 41 s (6 steps) to 1.9 min (9 steps) on 16 vCPUs (AMD EPYC), summing to 26 min.", "Together these used 15 vCPU-hours.", "Its runs, timed or not, include those on the perfect crystal, but not any shared ones behind its elements' energies and its competing phases."]}}